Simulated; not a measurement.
{"formula": "BaHo2PdO5", "space_group": "P4/mbm", "property": "electronic permittivity and Born charges", "method": {"name": "HSE06 perturbation theory, with the ions held, on the structure from r²SCAN", "program": "our DFT code", "known_error": "In our tests of HSE06 on 19 crystals without moments, the electronic permittivity was typically 2% from the measured one, and at worst 35% too low, but no tested crystal had 4f in the core."}, "notes": ["The indices and the reflectance, at normal incidence, hold well below the gap and above the vibrations, and the polarisability is by Clausius and Mossotti's relation. A single permittivity is a mean over directions, and the single index and the reflectance follow from the mean electronic permittivity. The principal indices are listed lowest first, and the birefringence is their spread.", "Tensors have x along a and y in the plane of a and b, and a Born tensor is that of the atom at its site's listed position, with a row for each direction of the field. An element's sites are numbered in the structure's order.", "The structure's stability wasn't tested in HSE06.", "The remaining notes are on the crystal's structure and ground state.", "Ho is calculated as trivalent, with its 4f electrons held in the core, so their moment and levels are left out. Its PAW file is pslibrary's, regenerated with an added f projector that was set by agreement with VASP.", "The gap in r²SCAN is usually too narrow, but the 4f levels that are left out, above all Pr's and Tb's, can really lie inside a wide gap, and make the real one narrower still."], "structure": {"cell": {"a": 6.48, "c": 5.847}, "sites": [["Ba", "2a", 0, 0, 0], ["Ho", "4h", 0.1731, 0.6731, 0.5], ["Pd", "2d", 0, 0.5, 0], ["O", "2b", 0, 0, 0.5], ["O", "8k", 0.3592, 0.8592, 0.2603]], "relaxed_in": "r²SCAN", "starting_structure": "a measured one from the Crystallography Open Database"}, "values": {"electronic_permittivity": 4.67, "refractive_index": 2.16, "principal_refractive_indices": [2.124, 2.124, 2.233], "birefringence": 0.109, "reflectance_below_the_gap": 0.135, "electronic_polarisability_Å3_per_formula_unit": 16.1, "electronic_permittivity_tensor": [[4.51, 0, 0], [0, 4.51, 0], [0, 0, 4.99]], "born_charges_e": [{"site": "Ba", "mean": 2.84, "tensor": [[2.87, -0.08, 0], [0.08, 2.87, 0], [0, 0, 2.77]]}, {"site": "Ho", "mean": 4.09, "tensor": [[4.11, 0.45, 0], [0.45, 4.11, 0], [0, 0, 4.06]]}, {"site": "Pd", "mean": 1.2, "tensor": [[0.43, -0.94, 0], [-0.94, 0.43, 0], [0, 0, 2.75]]}, {"site": "O1", "mean": -2.64, "tensor": [[-2.85, 0.29, 0], [-0.29, -2.85, 0], [0, 0, -2.22]]}, {"site": "O2", "mean": -2.39, "tensor": [[-2.17, -0.3, 0.41], [-0.3, -2.17, 0.41], [0.62, 0.62, -2.85]]}]}, "ground_state": {"method": "r²SCAN", "program": "our DFT code", "energy_above_hull_meV_per_atom": 3, "magnetic_order_without_4f_moments": "none"}, "run_times": {"this_property": ["Our DFT code, HSE06 single point (18 atoms, 3×3×3 k-mesh): 48 s on 16 vCPUs (AMD EPYC).", "Our DFT code, HSE06 DFPT permittivity and Born charges with their ground state (18 atoms, 3×3×3 k-mesh): 4.4 min on 16 vCPUs (AMD EPYC).", "Together these used 83 vCPU-minutes."]}}